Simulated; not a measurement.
{"series": "Asymmetric high-angle grain boundaries in Al3Li (L12)", "what_changes": "the misorientation and the plane, drawn at random from those that fit a small cell, and not from a real film's", "about": "These values are gathered from the members' own records, and the series may have further members that aren't given here. A pair of members is compared in the methods that have both. The methods disagree on it if two put it in opposite orders, each by more than any stated margin, and it's otherwise too close to tell if one is within that margin. Signs are counted likewise. A percentage is null where the mean size is within the margin. Agreement between methods doesn't show that they're right.", "quantities": [{"quantity": "the specific resistance at 300 K, in fΩ m²", "methods_and_checks": ["Plane-wave DFT, of one flat boundary in a small repeat, which r²SCAN relaxed from learned potentials' proposals. A resistance is from the Landauer transmission, and leaves out the perfect crystals' ballistic one. We found no usable measurement of the resistance of a boundary or fault in such a compound. On elemental metals' clean boundaries this method missed its lab check, as in earlier studies, since real polycrystals resisted up to several times as much. These energies haven't been compared with measurements."], "members": [{"member": "asymmetric 27.8° boundary (2 -8 7)/(-10 4 1) (Σ13)", "r²SCAN": 0.726, "PBEsol": 0.689, "LAK": 0.755}, {"member": "asymmetric 35.4° boundary (1 -4 1)/(-11 -4 5) (Σ27)", "r²SCAN": 0.794, "PBEsol": 0.751, "LAK": 0.828}, {"member": "asymmetric 43.2° boundary (5 -8 4)/(-10 -2 1) (Σ35)", "note": "In r²SCAN another form, within 0.03 J/m² of this one, resists 6% more.", "r²SCAN": 0.855, "PBEsol": 0.803, "LAK": 0.894}, {"member": "asymmetric 48.2° boundary (5 -7 1)/(-1 -1 1) (Σ15)", "note": "In r²SCAN another form, within 0.02 J/m² of this one, resists 9% more.", "r²SCAN": 0.714, "PBEsol": 0.679, "LAK": 0.743}, {"member": "asymmetric 48.9° boundary (1 -4 0)/(-10 -2 7) (Σ51)", "note": "In r²SCAN another form, within 0.02 J/m² of this one, resists 6% less.", "r²SCAN": 0.905, "PBEsol": 0.852, "LAK": 0.946}, {"member": "asymmetric 61.9° boundary (1 -5 5)/(-7 -1 1) (Σ17)", "r²SCAN": 0.843, "PBEsol": 0.786, "LAK": 0.892}], "agreement": {"margin": 0.03, "all methods": {"on_each_member's_sign": {"agree": 6, "disagree": 0}, "on_each_pair's_order": {"agree": 13, "disagree": 0, "too_close_to_tell": 2}}, "PBEsol against r²SCAN": {"on_each_member's_sign": {"agree": 6, "disagree": 0}, "on_each_pair's_order": {"agree": 13, "disagree": 0, "too_close_to_tell": 2}, "mean_difference": -0.0462, "mean_absolute_difference_as_percent_of_the_mean_size": 5.7, "mean_absolute_difference_in_changes_between_members_as_percent_of_their_mean_size": 12.0}, "LAK against r²SCAN": {"on_each_member's_sign": {"agree": 6, "disagree": 0}, "on_each_pair's_order": {"agree": 13, "disagree": 0, "too_close_to_tell": 2}, "mean_difference": 0.0368, "mean_absolute_difference_as_percent_of_the_mean_size": 4.6, "mean_absolute_difference_in_changes_between_members_as_percent_of_their_mean_size": 10.1}}}, {"quantity": "the energy, in J/m²", "methods_and_checks": ["Plane-wave DFT, of one flat boundary in a small repeat, which r²SCAN relaxed from learned potentials' proposals. A resistance is from the Landauer transmission, and leaves out the perfect crystals' ballistic one. We found no usable measurement of the resistance of a boundary or fault in such a compound. On elemental metals' clean boundaries this method missed its lab check, as in earlier studies, since real polycrystals resisted up to several times as much. These energies haven't been compared with measurements."], "members": [{"member": "asymmetric 27.8° boundary (2 -8 7)/(-10 4 1) (Σ13)", "r²SCAN": 0.56, "PBEsol": 0.54, "RPBE": 0.49}, {"member": "asymmetric 35.4° boundary (1 -4 1)/(-11 -4 5) (Σ27)", "r²SCAN": 0.63, "PBEsol": 0.63, "RPBE": 0.55}, {"member": "asymmetric 43.2° boundary (5 -8 4)/(-10 -2 1) (Σ35)", "note": "In r²SCAN another form, within 0.03 J/m² of this one, resists 6% more.", "r²SCAN": 0.62, "PBEsol": 0.63, "RPBE": 0.56}, {"member": "asymmetric 48.2° boundary (5 -7 1)/(-1 -1 1) (Σ15)", "note": "In r²SCAN another form, within 0.02 J/m² of this one, resists 9% more.", "r²SCAN": 0.55, "PBEsol": 0.55, "RPBE": 0.49}, {"member": "asymmetric 48.9° boundary (1 -4 0)/(-10 -2 7) (Σ51)", "note": "In r²SCAN another form, within 0.02 J/m² of this one, resists 6% less.", "r²SCAN": 0.59, "PBEsol": 0.6, "RPBE": 0.52}, {"member": "asymmetric 61.9° boundary (1 -5 5)/(-7 -1 1) (Σ17)", "r²SCAN": 0.45, "PBEsol": 0.44, "RPBE": 0.4}], "agreement": {"margin": 0.03, "all methods": {"on_each_member's_sign": {"agree": 6, "disagree": 0}, "on_each_pair's_order": {"agree": 9, "disagree": 0, "too_close_to_tell": 6}}, "PBEsol against r²SCAN": {"on_each_member's_sign": {"agree": 6, "disagree": 0}, "on_each_pair's_order": {"agree": 10, "disagree": 0, "too_close_to_tell": 5}, "mean_difference": -0.00167, "mean_absolute_difference_as_percent_of_the_mean_size": 1.5, "mean_absolute_difference_in_changes_between_members_as_percent_of_their_mean_size": 18.4}, "RPBE against r²SCAN": {"on_each_member's_sign": {"agree": 6, "disagree": 0}, "on_each_pair's_order": {"agree": 9, "disagree": 0, "too_close_to_tell": 6}, "mean_difference": -0.065, "mean_absolute_difference_as_percent_of_the_mean_size": 11.5, "mean_absolute_difference_in_changes_between_members_as_percent_of_their_mean_size": 16.7}}}]}